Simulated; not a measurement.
{"formula": "Te", "space_group": "P6_3mc", "property": "one free layer's structure and bands, and the energy to peel it off the crystal", "method": {"name": "r²SCAN+rVV10, with HSE06 for the gap that is marked so", "program": "dft", "known_error": "In our tests its exfoliation energies lay within the wide scatter of measurements for three crystals and 35% under the one measurement for a fourth, the gaps of 11 monolayers were on average a fifth narrower than tunnelling spectra give on a substrate (which itself narrows them), and the ionisation energies of three dichalcogenides were within 0.15 eV of the usual values on a substrate, so that with the narrow gaps their affinities came out 0.4 to 0.6 eV too large, while wide-gap BN's ionisation energy was 1.5 eV too small. Those tests were all without HSE06."}, "notes": ["The layer's other figures leave out spin–orbit coupling.", "The shortest contact between the crystal's layers is Te–Te.", "The layer was relaxed with about 14 Å of vacuum between its images, keeping its symmetry, and wasn't tested for distortions or unstable vibrations. Its cell is converged to about 0.3% by its stress, with any steps made between relaxations in fixed cells.", "The space group and the ground state are the bulk crystal's, as are the sizes of the errors in the later notes, though their warnings about the method hold for the layer too.", "The remaining notes are on the crystal's structure and ground state.", "The ground state's two gaps alone don't show whether spin–orbit coupling has inverted the bands."], "caution": "Some of these results are doubtful; see the notes after them.", "structure": {"free_layer": {"layer_group_in_its_standard_setting": "p-3m1", "cell": {"a": 4.187, "b": 4.187, "gamma": 120.0}, "columns": ["element", "x", "y", "height_Å"], "atoms": [["Te", 0.3333, 0.6667, -1.811], ["Te", 0.0, 0.0, 0.0], ["Te", 0.6667, 0.3333, 1.811]], "relaxed_in": "r²SCAN+rVV10"}, "bulk_crystal": {"cell": {"a": 4.197, "c": 13.209}, "sites": [["Te", "2a", 0, 0, 0], ["Te", "2b", "1/3", "2/3", 0.1393], ["Te", "2b", "1/3", "2/3", 0.7782]], "relaxed_in": "r²SCAN+rVV10", "starting_structure": "a calculated one from the Open Quantum Materials Database"}}, "values": {"exfoliation_energy_meV_per_Å2": 21.7, "exfoliation_energy_meV_per_atom": 111, "layer_band_gap_eV": 0.85, "layer_gap_is_direct": false, "layer_least_direct_gap_eV": 0.99, "layer_valence_top_at": "a point 0.3 of the way from Γ to K", "layer_conduction_bottom_at": "Γ", "layer_band_gap_hse06_eV": 1.05, "layer_band_gap_with_spin_orbit_eV": 0.51, "layer_ionisation_energy_eV": 5.23, "layer_electron_affinity_eV": 4.37, "layer_magnetic_order": "none", "layer_thickness_between_outermost_nuclei_Å": 3.62, "layer_strain_when_freed_percent": -0.2, "layer_spacing_in_the_crystal_Å": 6.6, "shortest_contact_between_layers_Å": 3.8}, "ground_state": {"method": "r²SCAN+rVV10", "program": "dft", "energy_above_hull_meV_per_atom": 82, "magnetic_order": "none"}, "notes_on_the_results": {"notes": ["Where the edges lie is less sure than the gap, since other valleys may come close.", "In HSE06, by the DFT code, at the same positions and without spin–orbit coupling, the layer's gap is 1.05 eV, indirect by 0.17 eV. The crystal's gap in HSE06 is 0.37 eV.", "In the DFT code's r²SCAN+rVV10, the layer's gap is 0.51 eV with spin–orbit coupling and 0.85 eV without.", "The remaining notes are on the crystal's structure and ground state.", "The crystal lies 82 meV per atom above another structure of this formula, a measured one (COD 9008580) in space group P3_221, whose strongest bonds, judged by their lengths, form chains.", "In r²SCAN+rVV10, a gap as narrow as this crystal's is often half the real one, or less."]}, "run_times": {"this_property": ["r²SCAN+rVV10 single point, 4 runs: from 6 s (3 atoms, 64 k-points, cell with vacuum) to 13 s (6 atoms, 192 k-points) on 4 vCPUs (Intel Xeon), summing to 37 s.", "r²SCAN+rVV10 single point (6 atoms, 192 k-points): 13 s on 16 vCPUs (Intel Xeon).", "r²SCAN+rVV10 relaxation in a fixed cell, 3 runs (3 atoms, 64 k-points, cell with vacuum): from 9 s (4 steps) to 11 s (5 steps) on 4 vCPUs, summing to 30 s.", "r²SCAN+rVV10 single point with band energies, 12 runs (3 atoms, 64 k-points, cell with vacuum): from 5 s (bands at 12 k-points) to 14 s (bands at 72 k-points) on 4 vCPUs, summing to 1.7 min.", "HSE06 single point with band energies, 4 runs (98 k-points): from 23 s (3 atoms, bands at 4 k-points, cell with vacuum) to 51 s (6 atoms, bands at 3 k-points) on 16 vCPUs (AMD EPYC), summing to 2.5 min.", "r²SCAN+rVV10+SOC single point with band energies (3 atoms, 72 k-points, bands at 12 k-points, cell with vacuum): 17 s on 4 vCPUs (AMD EPYC).", "r²SCAN+rVV10+SOC single point with band energies (3 atoms, 72 k-points, with a search for the band edges over many further k-points, cell with vacuum): 9 s on 16 vCPUs (AMD EPYC).", "Together these used 58 vCPU-minutes."]}}